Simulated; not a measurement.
{"formula": "Pb2Se5", "space_group": "P1", "property": "relaxed structure and formation energy", "method": {"name": "r²SCAN+rVV10", "program": "dft", "known_error": "On compounds with a large volume per atom in our tests, it missed measured formation enthalpies by 0.06 eV per atom and volumes by 1.7% on average. Its competing phases and elements may have used any of our builds. Put on one zero, their energies agreed within 0.13 meV per atom in nine of ten, but about one magnetic run in fifty ended in another state."}, "notes": ["The values with spin–orbit coupling rest on a further run, with no atom moved. All the others leave it out. In our tests on four compounds of Pb, formation energies lay 0.12 eV per atom below measured enthalpies on average without the coupling, and 0.03 below with it.", "The hull is built from a list of measured and predicted phases of these elements, in the same method. Most of those were relaxed by a learned potential and then loosely by DFT, which in a few left the potential's cell as it was.", "Without spin–orbit coupling, which lowers free atoms of Tl, Pb, Bi and Po, the cohesive energy is too high.", "A label such as Pb1 counts that element's sites, in the structure's order.", "The formation energy is relative to fcc Pb and trigonal Se.", "Our list of phases has no other structure of this formula, so none was compared.", "Its two gaps alone don't show whether spin–orbit coupling has inverted the bands.", "Without spin–orbit coupling, the gap in r²SCAN+rVV10 of a compound of Pb, Bi or Po can be far wider than the real one, as it is in PbTe and Bi₂Te₃."], "caution": "Some of these results are doubtful; see the notes after them.", "values": {"formation_energy_eV_per_atom": -0.295, "energy_above_hull_meV_per_atom": 88, "cohesive_energy_eV_per_atom": 3.11, "band_gap_eV": 0.27, "gap_is_direct": false, "least_direct_gap_eV": 0.57, "density_g_per_cm3": 6.95, "volume_Å3_per_atom": 27.62, "magnetic_order": "none", "formation_energy_with_spin_orbit_eV_per_atom": -0.235, "band_gap_with_spin_orbit_eV": 0.2, "least_direct_gap_with_spin_orbit_eV": 0.5, "dimensions_of_bonding": 3, "is_polar": true, "nearest_neighbours_Å": {"Se–Se": 2.38, "Pb–Se": 2.96}, "neighbours": {"Pb1 and Pb2": "8 Se at 2.96 to 3.52 Å [more Se from 3.94 Å]", "Se1, Se2 and Se4": "1 Se at 2.38 to 2.44 Å and 4 Pb at 2.96 to 3.49 Å", "Se3": "1 Se at 2.38 Å and 2 Pb at 3.01 and 3.03 Å", "Se5": "2 Se at 2.38 and 2.44 Å (98° apart) and 2 Pb at 3.18 and 3.52 Å"}, "shortest_distances_of_other_pairs_Å": {"Pb–Pb": 3.78}, "lowest_mixture_of_other_formulas": [{"formula": "PbSe", "space_group": "Fm-3m", "share_of_atoms": 0.571, "formation_energy_eV_per_atom": -0.669, "structure_is_from": "the Materials Project"}, {"formula": "Se", "share_of_atoms": 0.429}], "energy_above_that_mixture_meV_per_atom": 88}, "structure": {"cell": {"a": 5.412, "b": 6.06, "c": 6.213, "alpha": 95.35, "beta": 94.67, "gamma": 106.42}, "sites": [["Pb", "1a", 0, 0, 0], ["Pb", "1a", 0.2205, 0.483, 0.4666], ["Se", "1a", -0.0156, -0.0627, 0.4948], ["Se", "1a", 0.1411, 0.5626, 0.99], ["Se", "1a", 0.5566, 0.5569, 0.8929], ["Se", "1a", 0.5732, 0.246, 0.2475], ["Se", "1a", 0.5778, 1.0054, 0.5402]], "relaxed_in": "r²SCAN+rVV10", "before_relaxation": {"source": "a calculated one from the Alexandria database", "space_group": "P1", "cell": {"a": 5.284, "b": 6.208, "c": 6.504, "alpha": 94.25, "beta": 96.88, "gamma": 102.49}, "sites": [["Pb", "1a", 0, 0, 0], ["Pb", "1a", 0.2341, 0.4914, 0.4485], ["Se", "1a", 0.0617, 0.0002, 0.5593], ["Se", "1a", 0.1308, 0.5609, 0.9717], ["Se", "1a", 0.5658, 0.5758, 0.8733], ["Se", "1a", 0.5794, 0.2403, 0.2245], ["Se", "1a", 0.5843, 0.9741, 0.4818]]}}, "notes_on_the_results": {"notes": ["DFT reaches this structure both by itself and after a learned potential has taken the relaxation's first steps. No distortion of lower symmetry was looked for, except any that an order of spins or orbitals brings, so the crystal may be unstable against one.", "With a gap as narrow as this crystal's, r²SCAN+rVV10 can put the wrong valley lowest, as it does in Ge.", "The crystal's relaxation moved far from the starting structure.", "Through its 8 Se, each Pb shares a face with 1 Pb, edges with 4 Pb, and corners with 8 Pb.", "No moments survive from a start with parallel spins.", "The band gap is indirect, from the zone-boundary point k = (0, 0, 0.5) to the zone-boundary point k = (0.5, 0, −0.5). The least direct gap lies at a point near k = (−0.5, 0.47, 0.05). Here k is in the reciprocal axes of the conventional cell."]}, "run_times": {"relaxation_and_ground_state": ["The learned potential PET-MAD, first guess at the structure, which DFT may not use (7 atoms): 11 s on 4 vCPUs (AMD EPYC).", "r²SCAN+rVV10 single point, 3 runs (7 atoms): from 13 s (48 k-points, spin-polarised) to 13 s (64 k-points) on 4 vCPUs, summing to 39 s.", "r²SCAN+rVV10 relaxation, 5 runs (7 atoms): from 12 s (48 k-points, 6 steps) to 37 s (210 k-points, 14 steps) on 16 vCPUs (AMD EPYC), summing to 1.9 min.", "r²SCAN+rVV10 single point with band energies, 3 runs (7 atoms, 120 k-points): from 7 s (bands at 30 k-points) to 16 s (bands at 356 k-points) on 16 vCPUs (AMD EPYC), summing to 33 s.", "r²SCAN+rVV10+SOC single point with band energies, 2 runs (7 atoms, 64 k-points): 16 s (bands at 15 k-points) and 23 s (with a search for the band edges over many further k-points) on 16 vCPUs (AMD EPYC).", "Together these used 52 vCPU-minutes."]}}